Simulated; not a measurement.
{"formula": "CsAgNiCl6", "space_group": "P312", "property": "refractive index and optical absorption", "method": {"name": "r²SCAN+U+rVV10 by independent particles, moved to HSE06's gap, without excitons, local fields, phonons or spin–orbit coupling", "program": "dft", "known_error": "We have no test on magnets, and in our tests on 54 other crystals with direct gaps over 1.2 eV, it missed the refractive index measured below the gap by 3% on average."}, "notes": ["The onsets share the error of HSE06's gap. In our tests on 44 magnetic insulators of 3d metals, HSE06 missed the measured gap, mostly an edge of absorption, by 0.7 eV on average, and was usually too wide.", "The remaining notes are on the crystal's structure and ground state.", "r²SCAN+U+rVV10 can choose the wrong magnetic order, or give one to a crystal that really has none."], "caution": "Some of these results are doubtful; see the notes after them.", "values": {"refractive_index_at_long_wavelengths": 2.1, "electronic_permittivity": 4.42, "refractive_index_at_589_nm": 2.24, "refractive_index_at_589_nm_by_polarisation": {"across c": 2.56, "along c": 1.43}, "birefringence_at_long_wavelengths": 0.189, "birefringence_at_589_nm": 1.134, "abbe_number": null, "onset_of_direct_absorption_at_1_per_μm_eV": 1.61, "onset_above_band_gap_eV": 0.2, "onset_of_direct_absorption_at_10_per_μm_eV": 1.92, "direct_absorption_at_589_nm_per_μm": 23, "efficiency_of_an_ideal_solar_cell_0.5_μm_thick_by_direct_absorption_percent": 22.7}, "structure": {"cell": {"a": 6.307, "c": 7.833}, "sites": [["Cs", "1a", 0, 0, 0], ["Ag", "1d", "1/3", "2/3", 0.5], ["Ni", "1f", "2/3", "1/3", 0.5], ["Cl", "6l", 0.3711, 0.012, 0.6781]], "relaxed_in": "r²SCAN+U+rVV10 (U = 2.4 eV on Ni)", "starting_structure": "a calculated one from the Alexandria database"}, "ground_state": {"method": "r²SCAN+U+rVV10", "program": "dft", "energy_above_hull_meV_per_atom": 113, "magnetic_order": "antiferromagnetic"}, "notes_on_the_results": {"notes": ["Every transition is moved up by 0.80 eV, which makes the least direct gap 1.41 eV, as in HSE06. That is also its band gap.", "The transition across r²SCAN+U+rVV10's least direct gap is forbidden or nearly so: its Kane energy 2|p|²/m is under 0.01 eV. No transition at that point up to 3.0 eV higher has a mean Kane energy of 1 eV.", "The polarisations' onsets lie close together: their spread, from where one reaches 1 per μm to where all do, is 0.04 eV.", "Up to 8 eV, the mean ε₂, smoothed by 0.1 eV, has 6 peaks, of which the lowest in energy and the most prominent are 5.8 at 2.1 eV, 5.9 at 2.9 eV, 1.5 at 4.3 eV and 0.98 at 6.3 eV.", "Light of 589 nm lies above the direct gap, so the index there is the real part of a complex one, which we haven't tested and which can change fast with the wavelength. The mean index doesn't rise from 656 nm to 486, where it is 3.27 and 1.85, so it has no Abbe number.", "Sunlight (AM1.5G) offers 32.6 mA/cm² above the band gap of 1.41 eV, of which a film 500 nm thick on a mirror, with no reflection at its front, absorbs 22.4. With only the radiative loss of a perfect absorber with that gap, a film's efficiency would be 22.7%. That is as uncertain as the absorption near the edge.", "The shift exceeds the gap that it corrects, so the strength of the absorption near the edge is uncertain. Where that absorption is strong, the index is uncertain too, even at long wavelengths. In a magnet one shift for all transitions is crude, and those within an ion's own shell, which colour many such crystals, are missing.", "The remaining notes are on the crystal's structure and ground state.", "The crystal has moments on Ag, which has no U, and in our tests on such compounds the gap in r²SCAN+U+rVV10 was typically a third of HSE06's."]}, "run_times": {"this_property": ["HSE06 single point with band energies (18 atoms, 12 k-points, bands at 3 k-points, spin-polarised): 2.3 min on 16 vCPUs (Intel Xeon).", "r²SCAN+U+rVV10 single point with independent-particle optics (18 atoms, 96 k-points, 193 bands, k·p interpolation between the k-points, spin-polarised): 2.0 min on 16 vCPUs (Intel Xeon).", "r²SCAN+U+rVV10 single point with independent-particle optics (18 atoms, 96 k-points, 1 k-point for the optics, 39 empty bands, spin-polarised): 58 s on 16 vCPUs (Intel Xeon).", "Together these used 84 vCPU-minutes."]}}